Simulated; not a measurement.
{"formula": "K2PuOs3O12", "space_group": "C2", "property": "orbital make-up of the electronic states", "method": {"name": "r²SCAN, with Löwdin's projections of the states", "program": "our DFT code", "known_error": "In our tests on 61 crystals, our DFT code and VASP agreed within 0.05 eV on a centre and 1 point on a share nine times in ten, but another choice of orbitals often changes a share by 10 to 60% of itself, and typically moves a centre by 0.1 eV, or by 0.3 for an early metal's d and 0.7 for a metal's p."}, "notes": ["Our DFT code projects the states on free atoms' orbitals, made orthogonal by Löwdin's method, and our own script averages over energy, so counts and shares are approximate.", "A shell's centre is the mean energy of the middle 80% of its filled states, over all its element's atoms, and its marks are the means around their 10% and 90% points. Its count includes its share of the bonds, so a formally empty shell has one too.", "What a shell has below the lowest energy that is counted, as in the 2s bands of N, O and F, is left out, so its count can be short.", "Energies are from the Fermi level, and states are counted down to −12 eV, or −17 for K 3p. A shell may have gaps between its marks, so its centre is a mean and needn't be a level. Weight in a distant band can pull a mark far out, and the centre too.", "In reality the 5f states of Pu are much changed by spin–orbit coupling and by correlation, which are left out, so their figures are only a rough guide.", "Densities of states are of both spins, and are converged to about 5%, except beside narrow peaks and in dips. Those at the Fermi level are averaged over about 0.1 eV, so beside a steep edge they take in its tail.", "The empty d shell of K isn't projected on, though those of Ca, Sr and Ba are. So the other atoms' figures take in part of that weight, and can read up to about a fifth higher than they would beside one of those three.", "The rest of the states lies in shells that aren't named, such as most elements' outer s, or in no orbital, as between the atoms. Most metals' empty p shells aren't projected on, so their neighbours' counts and shares take in part of that weight.", "The d shell of Pu is wide enough to take in part of the neighbours' states, so its weight in the filled states and at the Fermi level can be too high.", "These states are calculated without spin–orbit coupling, which would split Os 5d.", "The remaining notes are on the crystal's structure and ground state.", "A partly filled 5f shell has several states in r²SCAN, and a calculation can end in one that is up to 0.1 eV per atom above the lowest, with another gap and another ranking of the magnetic orders. An order of the 5f electrons can distort a crystal far more here than it really does: in our tests it strained a cubic one by 3.5%.", "r²SCAN puts the filled 5f levels of plutonium too high and the empty ones too low, which can close a gap.", "Without a U, r²SCAN can turn an insulating oxide or halide with moments into a metal.", "The magnetic orders were compared without spin–orbit coupling, which is strong on Os, and can change which is lowest.", "r²SCAN can give a metal moments that are too large, or that the real one lacks, and can choose the wrong order."], "caution": "The crystal's structure or ground state is in some doubt; see the notes after the results.", "structure": {"cell": {"a": 12.459, "b": 7.228, "c": 7.381, "beta": 124.35}, "sites": [["K", "4c", 0.1343, 0, 0.869], ["Pu", "2a", 0, 0.5673, 0], ["Os", "2b", 0, 0.5723, 0.5], ["Os", "4c", 0.2493, 0.8206, 0.4996], ["O", "4c", 0.0825, 0.5754, 0.8108], ["O", "4c", 0.1105, 0.7725, 0.5313], ["O", "4c", 0.1159, 0.3908, 0.5296], ["O", "4c", 0.1347, 0.7843, 0.189], ["O", "4c", 0.1382, 0.357, 0.1902], ["O", "4c", 0.1975, 0.0726, 0.4642]], "relaxed_in": "r²SCAN", "starting_structure": "a calculated one from the Alexandria database"}, "values": {"filled_shells": {"K 3p": {"electrons_per_atom": 6.0, "centre_eV": -13.46, "lower_mark_eV": -13.5, "upper_mark_eV": -13.4}, "Pu 6d": {"electrons_per_atom": 1.4, "centre_eV": -4.47, "lower_mark_eV": -6.9, "upper_mark_eV": -2.5}, "Pu 5f": {"electrons_per_atom": 4.8, "centre_eV": -1.51, "lower_mark_eV": -4.1, "upper_mark_eV": -0.5}, "Os 5d": {"electrons_per_atom": 5.1, "centre_eV": -5.15, "lower_mark_eV": -8.2, "upper_mark_eV": -0.4}, "O 2p": {"electrons_per_atom": 4.8, "centre_eV": -4.09, "lower_mark_eV": -7.3, "upper_mark_eV": -1.8}}, "states_at_the_fermi_level_per_eV_per_atom": 0.36, "mean_states_per_eV_per_atom_in_ranges_from_the_fermi_level": {"−1.5 to 0 eV": 0.37, "−0.3 to 0 eV": 0.38, "0 to 0.3 eV": 0.34, "0 to 1.5 eV": 0.43}, "shares_at_the_fermi_level_percent": {"Os 5d": 46, "O 2p": 39, "Pu 5f": 10, "Pu 6d": 1, "the rest": 3}, "states_at_the_fermi_level_per_eV_per_atom_of_its_element": {"Pu 6d": 0.067, "Pu 5f": 0.67, "Os 5d": 0.98, "O 2p": 0.21}}, "ground_state": {"method": "r²SCAN", "program": "our DFT code", "energy_above_hull_meV_per_atom": 66, "magnetic_order": "antiferromagnetic", "kind_of_order_is_decided_in_this_method": false}, "notes_on_the_results": {"notes": ["Within 1.5 eV of the Fermi level the density of states, per eV and atom and averaged over about 0.1 eV, is highest (0.87) at −0.70 eV. It stays above half of that from −0.88 to −0.33 eV. Unaveraged, it is under 0.002, as in a gap or a very light band, from about −1.63 to −1.13 eV.", "The remaining notes are on the crystal's structure and ground state.", "The crystal's relaxation began in space group R-3m with 18 atoms in the primitive cell, and didn't keep that symmetry.", "The ground state's moments on plutonium are the spins alone, without the orbital moments that spin–orbit coupling brings. The real moments on plutonium, and their order, may be quite different, or they may vanish.", "The magnetic order is undecided, since the orders that were compared may have ended in different structures or states.", "Against the structure on which the magnetic orders were first compared, the lowest one's relaxation shifts atoms by up to 0.50 Å."]}, "run_times": {"this_property": ["Our DFT code, r²SCAN single point with density of states (36 atoms, 100 k-points, 567-point k-mesh for the density of states, spin-polarised): 30 min on 16 vCPUs (Intel Xeon)."]}}